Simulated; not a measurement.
{"formula": "SrSn2I6", "space_group": "C2/m", "property": "refractive index and optical absorption", "method": {"name": "r²SCAN+rVV10 by independent particles, moved to HSE06's gap, without excitons, local fields, phonons or spin–orbit coupling", "program": "dft", "known_error": "In our tests on 54 crystals with direct gaps over 1.2 eV, it missed the refractive index measured below the gap by 3% on average, while Abbe numbers were about a quarter too high, and absorption near the edge was often only half the measured."}, "notes": ["Local fields would lower the index and the absorption most for light polarised perpendicular to its layers. In our tests on four layered semiconductors, that index less the one within the layers was 0.2 to 0.6 too high, so a large birefringence may be half the real one, and a small one many times too small or of the wrong sign. If p, d or f levels of I form a band edge, spin–orbit coupling mixes them, which can brighten a weak or forbidden transition, though not one that parity forbids, and can shrink the spread between polarisations.", "The onsets share the error of HSE06's gap. In our tests on 31 oxides and halides of Zn, Cd, Ga, In, Ge, Sn or Sb, HSE06's gap was nearly always narrower than the measured one, by 0.55 eV on average.", "If this is a halide perovskite, its gap with the coupling is far too narrow: in our tests by 0.5 eV with germanium, and in static cubic cells by 1.1 to 2.1 with tin and 1.5 with lead.", "Coordinates of k are in the reciprocal axes of the conventional cell.", "The remaining notes are on the crystal's structure and ground state.", "The gap of a halide in r²SCAN+rVV10 is typically 25 to 35% too narrow, by our tests.", "With spin–orbit coupling a gap in r²SCAN+rVV10 is usually too narrow, so it needn't be nearer the real one than the gap without."], "caution": "Some of these results are doubtful; see the notes after them.", "values": {"refractive_index_at_long_wavelengths": 2.35, "electronic_permittivity": 5.53, "refractive_index_at_589_nm": 2.54, "refractive_index_at_589_nm_by_polarisation": {"at 37° from c": 2.49, "at 47° from a": 2.56, "along b": 2.58}, "birefringence_at_long_wavelengths": 0.066, "birefringence_at_589_nm": 0.091, "abbe_number": 8.5, "onset_of_direct_absorption_at_1_per_μm_eV": 2.91, "onset_above_band_gap_eV": 0.08, "onset_of_direct_absorption_at_10_per_μm_eV": 3.44, "direct_absorption_at_589_nm_per_μm": 0, "efficiency_of_an_ideal_solar_cell_0.5_μm_thick_by_direct_absorption_percent": 5.4}, "structure": {"cell": {"a": 19.247, "b": 4.57, "c": 8.811, "beta": 99.65}, "sites": [["Sr", "2a", 0, 0, 0], ["Sn", "4i", 0.3317, 0, 0.6609], ["I", "4i", 0.1725, 0, 0.0878], ["I", "4i", 0.1644, 0, 0.5919], ["I", "4i", 0.4998, 0, 0.7368]], "relaxed_in": "r²SCAN+rVV10", "starting_structure": "a calculated one from the Alexandria database"}, "ground_state": {"method": "r²SCAN+rVV10", "program": "dft", "energy_above_hull_meV_per_atom": 8, "magnetic_order": "none"}, "notes_on_the_results": {"notes": ["Every transition is moved up by 0.38 eV, which makes the least direct gap 2.88 eV, as in HSE06. The band gap in HSE06 is 2.83 eV, and without phonons nothing is absorbed between the two.", "The transition across r²SCAN+rVV10's least direct gap, at the zone-boundary point k = (1, 0, −0.5), is weak: its Kane energy 2|p|²/m is 0.85 eV, as a mean over polarisations. The first transition at that point whose mean Kane energy is 1 eV or more lies 0.69 eV higher.", "Some polarisation reaches 1 per μm at 2.88 eV, and at 3.25 eV all of them do, a spread of 0.37 eV. The first polarisation lies at 12° from c and the last along b, 90° apart.", "Up to 10 eV, the mean ε₂, smoothed by 0.1 eV, has peaks of 11 at 5.1 eV and 4.3 at 8.2 eV.", "Sunlight (AM1.5G) offers 2.9 mA/cm² above the band gap of 2.83 eV, of which a film 500 nm thick on a mirror, with no reflection at its front, absorbs 2.3 by direct transitions. With only the radiative loss of a perfect absorber with that gap, a film's efficiency would be 5.4%.", "Spin–orbit coupling, which is left out, narrows the least direct gap by 0.17 eV, and may move the onsets by as much. The Abbe number would be lower, with the edge so near to blue light."]}, "run_times": {"this_property": ["HSE06 single point with band energies (9 atoms, 30 k-points, bands at 6 k-points): 25 s on 16 vCPUs (Intel Xeon).", "r²SCAN+rVV10 single point with independent-particle optics (9 atoms, 48 k-points, 139 bands, k·p interpolation between the k-points): 1.9 min on 4 vCPUs (Intel Xeon).", "r²SCAN+rVV10 single point with independent-particle optics (9 atoms, 48 k-points, 1 k-point for the optics, 30 empty bands): 68 s on 4 vCPUs (Intel Xeon).", "Together these used 19 vCPU-minutes."]}}